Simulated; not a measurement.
{"formula": "C18H15IO", "space_group": "P2_1", "property": "electric field gradients and quadrupole couplings", "method": {"name": "r²SCAN+rVV10", "program": "dft", "known_error": "In our tests on 74 crystals, 83 quadrupole couplings of various elements lay typically 10% from the measured ones, and within 25% four times in five, though small ones can be far off."}, "notes": ["The gradients are for atoms at rest. Vzz is the tensor's principal value of largest size. A coupling is the size of eQVzz/h, for the isotope's tabulated quadrupole moment Q (Stone, IAEA, INDC(NDS)-0833, 2021). A site's number counts its element's sites in the structure's order.", "Spin–orbit coupling is left out, which can move the gradients at and beside I. In our tests it moved some heavy elements' by next to nothing, and Bi's in Bi₂Se₃ by over half.", "Our tests had no ²H. Where water or a CH₃, NH₃ or NH₄ group turns, a measured coupling is an average, and can be far smaller.", "The remaining notes are on the crystal's structure and ground state.", "In a crystal of molecules, the gap in r²SCAN+rVV10 was typically 35 to 45% narrower than by G₀W₀ in our tests."], "caution": "Some of these results are doubtful; see the notes after them.", "values": {"sites": {"C1": {"Vzz_1e21_V_per_m2": 3.07, "asymmetry": 0.06}, "C2": {"Vzz_1e21_V_per_m2": 2.9, "asymmetry": 0.22}, "C3": {"Vzz_1e21_V_per_m2": 1.41, "asymmetry": 0.79}, "C4": {"Vzz_1e21_V_per_m2": 3.41, "asymmetry": 0.49}, "C5": {"Vzz_1e21_V_per_m2": 3.09, "asymmetry": 0.11}, "C6": {"Vzz_1e21_V_per_m2": -2.02, "asymmetry": 0.93}, "C7": {"Vzz_1e21_V_per_m2": -2.31, "asymmetry": 0.17}, "C8": {"Vzz_1e21_V_per_m2": -2.03, "asymmetry": 0.1}, "C9": {"Vzz_1e21_V_per_m2": 2.75, "asymmetry": 0.53}, "C10": {"Vzz_1e21_V_per_m2": 4.06, "asymmetry": 0.23}, "C11": {"Vzz_1e21_V_per_m2": 2.3, "asymmetry": 0.84}, "C12": {"Vzz_1e21_V_per_m2": 3.12, "asymmetry": 0.05}, "C13": {"Vzz_1e21_V_per_m2": 3.11, "asymmetry": 0.09}, "C14": {"Vzz_1e21_V_per_m2": 2.8, "asymmetry": 0.24}, "C15": {"Vzz_1e21_V_per_m2": 2.87, "asymmetry": 0.1}, "C16": {"Vzz_1e21_V_per_m2": 3.22, "asymmetry": 0.02}, "C17": {"Vzz_1e21_V_per_m2": 2.94, "asymmetry": 0.16}, "C18": {"Vzz_1e21_V_per_m2": 2.99, "asymmetry": 0.16}, "H1": {"Vzz_1e21_V_per_m2": 2.76, "asymmetry": 0.02, "isotope": "2H", "quadrupole_coupling_size_MHz": 0.191, "highest_NQR_line_MHz": 0.144}, "H2": {"Vzz_1e21_V_per_m2": 2.76, "asymmetry": 0.03, "isotope": "2H", "quadrupole_coupling_size_MHz": 0.191, "highest_NQR_line_MHz": 0.144}, "H3": {"Vzz_1e21_V_per_m2": 2.86, "asymmetry": 0.05, "isotope": "2H", "quadrupole_coupling_size_MHz": 0.197, "highest_NQR_line_MHz": 0.151}, "H4": {"Vzz_1e21_V_per_m2": 2.69, "asymmetry": 0.02, "isotope": "2H", "quadrupole_coupling_size_MHz": 0.186, "highest_NQR_line_MHz": 0.14}, "H5": {"Vzz_1e21_V_per_m2": 2.85, "asymmetry": 0.05, "isotope": "2H", "quadrupole_coupling_size_MHz": 0.197, "highest_NQR_line_MHz": 0.15}, "H6": {"Vzz_1e21_V_per_m2": 2.89, "asymmetry": 0.06, "isotope": "2H", "quadrupole_coupling_size_MHz": 0.2, "highest_NQR_line_MHz": 0.153}, "H7": {"Vzz_1e21_V_per_m2": 2.63, "asymmetry": 0.06, "isotope": "2H", "quadrupole_coupling_size_MHz": 0.182, "highest_NQR_line_MHz": 0.139}, "H8": {"Vzz_1e21_V_per_m2": 2.73, "asymmetry": 0.06, "isotope": "2H", "quadrupole_coupling_size_MHz": 0.189, "highest_NQR_line_MHz": 0.144}, "H9": {"Vzz_1e21_V_per_m2": 2.81, "asymmetry": 0.06, "isotope": "2H", "quadrupole_coupling_size_MHz": 0.194, "highest_NQR_line_MHz": 0.148}, "H10": {"Vzz_1e21_V_per_m2": 2.89, "asymmetry": 0.06, "isotope": "2H", "quadrupole_coupling_size_MHz": 0.2, "highest_NQR_line_MHz": 0.153}, "H11": {"Vzz_1e21_V_per_m2": 2.86, "asymmetry": 0.07, "isotope": "2H", "quadrupole_coupling_size_MHz": 0.198, "highest_NQR_line_MHz": 0.152}, "H12": {"Vzz_1e21_V_per_m2": 2.86, "asymmetry": 0.05, "isotope": "2H", "quadrupole_coupling_size_MHz": 0.197, "highest_NQR_line_MHz": 0.15}, "H13": {"Vzz_1e21_V_per_m2": 2.9, "asymmetry": 0.05, "isotope": "2H", "quadrupole_coupling_size_MHz": 0.201, "highest_NQR_line_MHz": 0.153}, "H14": {"Vzz_1e21_V_per_m2": 2.87, "asymmetry": 0.06, "isotope": "2H", "quadrupole_coupling_size_MHz": 0.198, "highest_NQR_line_MHz": 0.152}, "H15": {"Vzz_1e21_V_per_m2": 2.87, "asymmetry": 0.06, "isotope": "2H", "quadrupole_coupling_size_MHz": 0.198, "highest_NQR_line_MHz": 0.152}, "O": {"Vzz_1e21_V_per_m2": -18.9, "asymmetry": 0.92, "isotope": "17O", "quadrupole_coupling_size_MHz": 11.7, "highest_NQR_line_MHz": 3.13}, "I": {"Vzz_1e21_V_per_m2": 107, "asymmetry": 0.04, "Vzz_axis": "towards a neighbouring C", "isotope": "127I", "quadrupole_coupling_size_MHz": 1777, "highest_NQR_line_MHz": 533}}}, "structure": {"cell": {"a": 8.12, "b": 9.721, "c": 9.101, "beta": 101.74}, "sites": [["C", "2a", 0.0249, 0, 0.4435], ["C", "2a", 0.0394, 0.8817, 0.3619], ["C", "2a", 0.0442, 0.3031, 0.2411], ["C", "2a", 0.0578, 0.3809, 0.0988], ["C", "2a", 0.1596, 0.0448, 0.5532], ["C", "2a", 0.1899, 0.806, 0.3892], ["C", "2a", 0.2047, 0.6854, 0.3045], ["C", "2a", 0.2138, 0.5839, 0.2294], ["C", "2a", 0.2272, 0.4602, 0.1407], ["C", "2a", 0.2282, 0.2935, 0.3248], ["C", "2a", 0.3041, 0.4873, 0.0047], ["C", "2a", 0.3096, 0.971, 0.5808], ["C", "2a", 0.3204, 0.6197, 0.952], ["C", "2a", 0.3251, 0.8525, 0.4996], ["C", "2a", 0.3543, 0.3755, 0.9279], ["C", "2a", 0.382, 0.6407, 0.8218], ["C", "2a", 0.416, 0.3963, 0.7982], ["C", "2a", 0.4284, 0.5291, 0.7437], ["H", "2a", 0.0113, 0.702, 0.7869], ["H", "2a", 0.0321, 0.8582, 0.6928], ["H", "2a", 0.0652, 0.3475, 0.7242], ["H", "2a", 0.067, 0.3107, 0.0076], ["H", "2a", 0.0926, 0.5568, 0.578], ["H", "2a", 0.147, 0.1364, 0.6179], ["H", "2a", 0.2472, 0.3463, 0.4335], ["H", "2a", 0.273, 0.1879, 0.3415], ["H", "2a", 0.2852, 0.7072, 0.0128], ["H", "2a", 0.3468, 0.2723, 0.9709], ["H", "2a", 0.3946, 0.7446, 0.7828], ["H", "2a", 0.415, 1.004, 0.6669], ["H", "2a", 0.4416, 0.7946, 0.5217], ["H", "2a", 0.4569, 0.3087, 0.7407], ["H", "2a", 0.4759, 0.5447, 0.6418], ["O", "2a", 0.3283, 0.3582, 0.2309], ["I", "2a", 0.1595, 0.0034, 0.993]], "relaxed_in": "r²SCAN+rVV10", "starting_structure": "a measured one from the Crystallography Open Database"}, "ground_state": {"method": "r²SCAN+rVV10", "program": "dft", "energy_above_hull_meV_per_atom": 234, "magnetic_order": "none"}, "notes_on_the_results": {"notes": ["Among the atoms of I, Vzz lies along 2 different directions.", "By Löwdin's projections, I's p orbital along the axis of Vzz holds 1.13 electrons, and the two across it 1.95 each on average. These counts move charge from anions to cations, so they compare only between sites with like neighbours, and to about 0.03 electron. In our tests such counts followed large changes of a gradient, but not always those of about 10%.", "Where the asymmetry is near 1, Vzz's sign and axis say little."]}, "run_times": {"this_property": ["r²SCAN+rVV10 single point with electric field gradients (70 atoms, 60 k-points): 32 s on 16 vCPUs (Intel Xeon).", "r²SCAN+rVV10 single point (70 atoms, 60 k-points): 51 s on 16 vCPUs (Intel Xeon).", "Together these used 22 vCPU-minutes."]}}